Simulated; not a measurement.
{"formula": "CaSnGe2O6", "space_group": "C2/c", "property": "refractive index and optical absorption", "method": {"name": "r²SCAN by independent particles, moved to HSE06's gap, without excitons, local fields, phonons or spin–orbit coupling", "program": "dft", "known_error": "In our tests on 54 crystals with direct gaps over 1.2 eV, it missed the refractive index measured below the gap by 3% on average, while Abbe numbers were about a quarter too high, and absorption near the edge was often only half the measured."}, "notes": ["The onsets share the error of HSE06's gap. In our tests on 31 oxides and halides of Zn, Cd, Ga, In, Ge, Sn or Sb, HSE06's gap was nearly always narrower than the measured one, by 0.55 eV on average.", "Coordinates of k are in the reciprocal axes of the conventional cell.", "The remaining notes are on the crystal's structure and ground state.", "The gap in r²SCAN is typically 20 to 30% too narrow, by our tests."], "structure": {"cell": {"a": 10.773, "b": 9.834, "c": 5.552, "beta": 103.75}, "sites": [["Ca", "4e", 0, 0.167, 0.25], ["Sn", "4e", 0, 0.6148, 0.25], ["Ge", "8f", 0.2143, 0.1056, 0.77], ["O", "8f", 0.1051, 0.2292, 0.6371], ["O", "8f", 0.134, 0.3319, 0.1375], ["O", "8f", 0.1627, -0.0155, 0.5122]], "relaxed_in": "r²SCAN", "starting_structure": "a calculated one from the Alexandria database"}, "values": {"refractive_index_at_long_wavelengths": 1.96, "electronic_permittivity": 3.85, "refractive_index_at_589_nm": 2.05, "refractive_index_at_589_nm_by_polarisation": {"at 7° from a": 2.02, "along b": 2.02, "nearly perpendicular to the ab plane": 2.1}, "birefringence_at_long_wavelengths": 0.07, "birefringence_at_589_nm": 0.073, "abbe_number": null, "onset_of_direct_absorption_at_1_per_μm_eV": 2.75, "onset_above_band_gap_eV": 0.17, "onset_of_direct_absorption_at_10_per_μm_eV": 3.66, "direct_absorption_at_589_nm_per_μm": 0, "efficiency_of_an_ideal_solar_cell_0.5_μm_thick_by_direct_absorption_percent": 7.2}, "ground_state": {"method": "r²SCAN", "program": "dft", "energy_above_hull_meV_per_atom": 105, "magnetic_order": "none"}, "notes_on_the_results": {"notes": ["Every transition is moved up by 0.62 eV, which makes the least direct gap 2.72 eV, as in HSE06. The band gap in HSE06 is 2.57 eV, and without phonons nothing is absorbed between the two.", "The transition across r²SCAN's least direct gap, at a point near k = (0.36, 0, 0.01), is weak: its Kane energy 2|p|²/m is 0.36 eV, as a mean over polarisations. The first transition at that point whose mean Kane energy is 1 eV or more lies 1.37 eV higher.", "Some polarisation reaches 1 per μm at 2.72 eV, and at 3.41 eV all of them do, a spread of 0.69 eV. The first polarisation lies along b and the last at 39° from a, 90° apart.", "Up to 10 eV, the mean ε₂, smoothed by 0.1 eV, has peaks of 2.9 at 4.2 eV and 3.3 at 7.0 eV.", "The mean index rises by 0.0912 from 656 to 486 nm, for an Abbe number of 11.5, which doesn't count, since the crystal absorbs at or near those wavelengths.", "Sunlight (AM1.5G) offers 5.4 mA/cm² above the band gap of 2.57 eV, of which a film 500 nm thick on a mirror, with no reflection at its front, absorbs 3.5 by direct transitions. With only the radiative loss of a perfect absorber with that gap, a film's efficiency would be 7.2%."]}, "run_times": {"this_property": ["HSE06 single point with band energies (20 atoms, 36 k-points, bands at 4 k-points): 54 s on 16 vCPUs (AMD EPYC).", "r²SCAN single point with independent-particle optics (20 atoms, 64 k-points, 159 bands, k·p interpolation between the k-points): 83 s on 4 vCPUs (AMD EPYC).", "r²SCAN single point with independent-particle optics (20 atoms, 64 k-points, 1 k-point for the optics, 39 empty bands): 27 s on 4 vCPUs (AMD EPYC).", "Together these used 22 vCPU-minutes."]}}